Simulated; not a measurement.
{"formula": "TaPdSe5", "space_group": "Cmcm", "property": "band gap", "method": {"name": "HSE06, without phonons or spin–orbit coupling, but for the values that name the coupling", "program": "dft", "known_error": "In our tests HSE06 closed several narrow gaps, of up to 0.3 eV, and an optical one of 0.75 eV. A zero can also be false where the real crystal has a lower symmetry."}, "notes": ["The calculation keeps the crystal's symmetry, so it could miss a gap that needs orbitals or charges to order, or atoms to pair."], "structure": {"cell": {"a": 3.482, "b": 12.728, "c": 14.283}, "sites": [["Pd", "4a", 0, 0, 0], ["Ta", "4c", 0, 0.4939, 0.25], ["Se", "4c", 0, 0.8402, 0.25], ["Se", "8f", 0, 0.1021, 0.1493], ["Se", "8f", 0, 0.3915, 0.0826]], "relaxed_in": "r²SCAN+rVV10", "starting_structure": "a guess, made by putting other elements into a known structure and scaling its cell"}, "values": {"band_gap_eV": 0.0, "band_gap_with_spin_orbit_eV": 0.0}, "ground_state": {"method": "r²SCAN+rVV10", "program": "dft", "energy_above_hull_meV_per_atom": 10, "band_gap_eV": 0.0, "band_gap_with_spin_orbit_eV": 0.0, "magnetic_order": "none"}, "notes_on_the_results": {"notes": ["When HSE06 is made self-consistent with spin–orbit coupling, there is still no gap."]}, "run_times": {"this_property": ["HSE06 single point with band energies (14 atoms, 54 k-points, bands at 13 k-points): 92 s on 16 vCPUs (Intel Xeon).", "HSE06 single point (14 atoms, 54 k-points): 42 s on 16 vCPUs (Intel Xeon).", "r²SCAN+SOC single point with band energies (14 atoms, 96 k-points, with a search for the band edges over many further k-points): 2.5 min on 16 vCPUs (Intel Xeon).", "HSE06+SOC single point with band energies (14 atoms, 54 k-points, bands at 2 k-points): 14 min on 16 vCPUs (Intel Xeon).", "r²SCAN single point (14 atoms, 40 k-points): 14 s on 4 vCPUs (Intel Xeon).", "r²SCAN single point (14 atoms, 324 k-points): 20 s on 16 vCPUs (Intel Xeon).", "r²SCAN single point with band energies (14 atoms, 160 k-points, bands at 152 k-points): 54 s on 16 vCPUs (Intel Xeon).", "Together these used 5.2 vCPU-hours."]}}